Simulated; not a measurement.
{"formula": "ZnFe2O4", "space_group": "Fd-3m", "property": "a magnetic insulator's quasiparticle gap, and each spin's band edges", "method": {"name": "spin-polarised G₀W₀, starting from the crystal as relaxed in r²SCAN+U (U = 2.5 eV on Fe)", "program": "VASP 6.6.1", "settings": {"start": "r²SCAN"}, "as_run": ["G₀W₀ from r²SCAN, by VASP, on its structure and magnetic order from r²SCAN+U, with the screening's full dependence on frequency and without spin–orbit coupling or phonons. The d orbitals of Fe are filled as in the ground state, but neither r²SCAN nor G₀W₀ has a U.", "The shifts are those of like states in PBEsol+U, at the edges' k-points and others near them in energy. They are found in a fixed potential, so any reordering of the d orbitals is left out."], "by_quantity": ["band gap, least direct gap: G₀W₀ from r²SCAN", "band gap: G₀W₀ from r²SCAN with spin–orbit coupling"], "spin_orbit_shift_from": {"band gap": "PBEsol+U"}, "in_general": "One step of many-body perturbation theory corrects each spin's band edges, in the ground state's magnetic order. Multiplets and phonons are left out, as is spin–orbit coupling unless named. Against 15 magnets' measured, mostly optical gaps, G₀W₀ from r²SCAN missed by 0.35 eV on average. From HSE06 it was near for Mn²⁺, and otherwise 0.8–1.8 eV too wide. In one more, nearly gapless in r²SCAN, both were far too narrow. VASP calculates every self-energy. Our own scripts extrapolate its results in mesh and basis, carry the basis's effect from state to state by a fit, interpolate between k-points, and add spin–orbit shifts from r²SCAN+U, or else PBEsol+U.", "caveats": ["In tests on several magnets, a second GW code with other pseudopotentials gave gaps up to 0.6 eV wider or narrower, which the stated numerical error doesn't cover."]}, "notes": ["G₀W₀ from r²SCAN, by VASP, on its structure and magnetic order from r²SCAN+U, with the screening's full dependence on frequency and without spin–orbit coupling or phonons. The d orbitals of Fe are filled as in the ground state, but neither r²SCAN nor G₀W₀ has a U."], "caution": "Some of these results are doubtful; see the notes after them.", "values": {"band_gap_by_G₀W₀_from_r²SCAN_in_eV": 2.38, "least_direct_gap_within_one_spin_by_G₀W₀_from_r²SCAN_in_eV": 2.38, "splitting_of_the_conduction_edge_between_the_spins_by_G₀W₀_from_r²SCAN_in_eV": 0, "splitting_of_the_valence_edge_between_the_spins_by_G₀W₀_from_r²SCAN_in_eV": 0, "edges_in_opposite_spins_by_G₀W₀_from_r²SCAN": false, "band_gap_of_the_r²SCAN_run_from_which_G₀W₀_starts_in_eV": 0.92, "margin_from_the_conduction_edge_up_to_the_lowest_empty_d_level_by_G₀W₀_from_r²SCAN_in_eV": 0, "band_gap_by_G₀W₀_from_r²SCAN_with_spin–orbit_coupling_in_eV": 2.38, "splitting_of_the_conduction_edge_between_the_spins_by_G₀W₀_from_r²SCAN_with_spin–orbit_coupling_in_eV": 0, "margin_from_the_conduction_edge_up_to_the_lowest_empty_d_level_by_G₀W₀_from_r²SCAN_with_spin–orbit_coupling_in_eV": 0}, "structure": {"origin_choice": 2, "cell": {"a": 8.449}, "sites": [["Zn", "8a", 0.125, 0.125, 0.125], ["Fe", "16d", 0.5, 0.5, 0.5], ["O", "32e", 0.26, 0.26, 0.26]], "relaxed_in": "r²SCAN+U (U = 2.5 eV on Fe)", "starting_structure": "a measured one from the Crystallography Open Database"}, "notes_on_the_results": {"notes": ["Band gap by G₀W₀: 2.38 eV, direct. That is in the zone of the magnetic cell, which is twice as large as the crystal's primitive cell and folds its bands. Other k-points, in another valley or along a flat band, lie so near an edge in energy that whether the gap is direct is too close to tell.", "By their charge within the atoms' spheres, the states at the top are 52% O p and 35% Fe d, and those at the bottom 80% Fe d. In these runs r²SCAN's own gap is 0.92 eV. The electrons' permittivity ε∞, in the RPA on r²SCAN's orbitals, is 6.1 on the finest mesh. The quasiparticles' weights Z are 0.74 at the top and 0.65 at the bottom.", "Convergence: meshes of 2 and 8 k-points, with the screening and the empty bands cut off at 100 eV, put the two edge states 2.47 eV apart. Extrapolating the mesh changes that by −0.01 eV, and extrapolating the basis by −0.08 eV. These steps are numerical, and only their sum is G₀W₀'s gap. The basis's effect was found on a coarse mesh, in the chemical cell with parallel spins, with cutoffs of up to 370 eV, and carried to these states by a fit on their orbitals. The gap's numerical error is about ±0.17 eV, mostly from the basis.", "With spin–orbit coupling and the spins along c, the gap is 2.38 eV. The shifts are those of like states in PBEsol+U, at the edges' k-points and others near them in energy. They are found in a fixed potential, so any reordering of the d orbitals is left out. Self-consistent r²SCAN+U was tried first, but didn't finish, or didn't reach this state or find its like levels."], "on_the_method": {"caveats": ["Its least direct gap is in the zone of its magnetic cell, which is larger than the crystal's primitive cell and folds its bands, so an indirect gap can appear direct.", "The gap's numerical error is about ±0.17 eV, mostly from the basis."], "uncertainty_of_the_calculation": {"band gap": "0.17 eV"}}}, "run_times": {"this_calculation": ["VASP, G₀W₀@r²SCAN quasiparticle energies with ground states in r²SCAN+U and r²SCAN, 2 runs (100 eV screening cutoff, spin-polarised): 3.6 min (14 atoms, 4 k-points, 416 bands) and 15 min (28 atoms, 2 k-points, 832 bands) on 16 vCPUs (AMD EPYC).", "VASP, G₀W₀@r²SCAN quasiparticle energies with ground states in r²SCAN+U and r²SCAN, 3 runs (spin-polarised): from 16 min (14 atoms, 4 k-points, 1,504 bands, 260 eV screening cutoff) to 64 min (14 atoms, 4 k-points, 2,528 bands, 370 eV screening cutoff) on 32 vCPUs, summing to 2.0 h.", "VASP, r²SCAN+U band energies with and without spin–orbit coupling, including ground states in r²SCAN+U and r²SCAN, with its SCF unconverged (28 atoms, 2 k-points, spin-polarised): 48 min on 16 vCPUs (AMD EPYC).", "VASP, PBEsol+U band energies with and without spin–orbit coupling, including ground states in r²SCAN+U, r²SCAN and PBEsol+U (28 atoms, 2 k-points, spin-polarised): 16 min on 16 vCPUs (AMD EPYC).", "Together these used 86 vCPU-hours."]}}